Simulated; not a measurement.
{"formula": "SnCl2", "space_group": "Pnma", "property": "relaxed structure and ground state", "method": {"name": "vdW-DF-cx", "program": "VASP 6.6.1", "in_general": "The crystal is relaxed with density functional theory in VASP, a plane-wave PAW code, using vdW-DF-cx, a nonlocal van der Waals functional, with spin. DFT starts from a learned potential's guess (PET-MAD or PET-OMat) where that lies near the starting structure, and from the starting structure too where the guess goes far. A few collinear magnetic orders are tried wherever a moment survives, and the relaxation keeps the starting symmetry unless such an order lowers it. All this is at 0 K, for perfectly ordered crystals, without zero-point energy, spin–orbit coupling or a Hubbard U. VASP gives the energies, forces and stresses, and our own optimiser moves the atoms and the cell, with the stress corrected for the finite cutoff."}, "values": {"volume_Å3_per_atom": 25.38, "density_g_per_cm3": 4.14, "formation_energy_eV_per_atom": -1.157, "band_gap_eV": 3.05, "least_direct_gap_eV": 3.3, "magnetic_order": "none"}, "structure": {"cell": {"a": 7.652, "b": 4.351, "c": 9.149}, "sites": [["Sn", "4c", 0.2324, 0.25, 0.0795], ["Cl", "4c", 0.0205, 0.25, 0.8443], ["Cl", "4c", 0.1426, 0.25, 0.4216]], "relaxed_in": "vdW-DF-cx", "starting_structure": "a measured one from the Crystallography Open Database", "before_relaxation": {"space_group": "Pnma", "cell": {"a": 7.793, "b": 4.43, "c": 9.207}, "sites": [["Sn", "4c", 0.231, 0.25, 0.074], ["Cl", "4c", 0.022, 0.25, 0.845], ["Cl", "4c", 0.144, 0.25, 0.425]]}}, "measured": ["Measured at an unlisted temperature: a = 7.793 Å, b = 4.430 Å and c = 9.207 Å (Acta Crystallographica 14, 1002, 1961; COD 2310517). The relaxed volume is 4.2% smaller. In the measured cell, the relaxed fractional coordinates put every atom within 0.06 Å of its measured place."], "notes_on_the_results": {"notes": ["Relaxed SnCl₂: space group Pnma, 12 atoms in the primitive cell, 25.38 Å³ per atom, 4.14 g/cm³", "Neighbours: Sn has 7 Cl at 2.69 to 3.20 Å [2 more Cl at 3.76 Å]. Cl1 has 3 Sn (1 at 2.69 and 2 at 2.99 Å). Cl2 has 4 Sn (2 at 2.78, 1 at 3.14 and 1 at 3.20 Å, the nearest two 103° apart).", "The strongest bonds, judged by their lengths, form layers, and the shortest contact between those is Sn–Cl at 3.20 Å.", "Formation energy: −1.157 eV per atom, from white Sn (space group I4_1/amd; vdW-DF-cx puts this form 56 meV per atom lower than grey Sn) and Cl₂ molecules.", "Magnetism: no moments survive from a start with parallel spins.", "Band gap (vdW-DF-cx): 3.05 eV, indirect, from a point near k = (0, 0.38, 0) to a point near k = (0.41, 0, 0.39). The least direct gap is 3.30 eV, at a point near k = (0.43, 0, 0.25). Here k is in the reciprocal axes of the conventional cell."]}, "run_times": {"this_calculation": ["VASP, vdW-DF-cx single point (12 atoms, 16 k-points, spin-polarised, light settings): 51 s on 16 vCPUs (Intel Xeon).", "The learned potential PET-OMat, finite-difference Hessian to precondition DFT's relaxation, 2 runs (12 atoms): 11 s each on 4 vCPUs (AMD EPYC).", "VASP, vdW-DF-cx relaxation, 2 runs (12 atoms): 3.9 min (72 k-points, 3 steps) and 5.3 min (16 k-points, 7 steps) on 16 vCPUs (Intel Xeon).", "VASP, vdW-DF-cx single point with band energies (12 atoms, 36 k-points, bands at 124 k-points): 2.8 min on 16 vCPUs (AMD EPYC).", "Together these used 3.5 vCPU-hours."]}}